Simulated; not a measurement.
{"formula": "CaMg6In4", "space_group": "P-6m2", "property": "orbital make-up of the electronic states", "method": {"name": "r²SCAN, with Löwdin's projections of the states", "program": "our DFT code", "known_error": "In our tests on 61 crystals, our DFT code and VASP agreed within 0.05 eV on a centre and 1 point on a share nine times in ten, but another choice of orbitals often changes a share by 10 to 60% of itself, and typically moves a centre by 0.1 eV, or by 0.3 for an early metal's d and 0.7 for a metal's p."}, "notes": ["Our DFT code projects the states on free atoms' orbitals, made orthogonal by Löwdin's method, and our own script averages over energy, so counts and shares are approximate.", "A shell's centre is the mean energy of the middle 80% of its filled states, over all its element's atoms, and its marks are the means around their 10% and 90% points. Its count includes its share of the bonds, so a formally empty shell has one too.", "Energies are from the Fermi level, and states are counted down to −17 eV. A shell may have gaps between its marks, so its centre is a mean and needn't be a level. Weight in a distant band can pull a mark far out, and the centre too.", "Densities of states are of both spins, and are converged to about 5%, except beside narrow peaks and in dips. Those at the Fermi level are averaged over about 0.1 eV, so beside a steep edge they take in its tail.", "The rest of the states lies in shells that aren't named, such as most elements' outer s, or in no orbital, as between the atoms. Most metals' empty p shells aren't projected on, so their neighbours' counts and shares take in part of that weight.", "The empty d shell of Ca is projected on for the shares, and not for the counts.", "The d shell of Ca is wide enough to take in part of the neighbours' states, so its weight at the Fermi level can be too high.", "These states are calculated without spin–orbit coupling, which would split In 5p."], "structure": {"cell": {"a": 8.323, "c": 4.57}, "sites": [["Ca", "1a", 0, 0, 0], ["Mg", "3j", 0.5334, 0.4666, 0], ["Mg", "3k", 0.2064, 0.7936, 0.5], ["In", "1c", "1/3", "2/3", 0], ["In", "3k", 0.8044, 0.1956, 0.5]], "relaxed_in": "r²SCAN", "starting_structure": "a calculated one from the Alexandria database"}, "values": {"filled_shells": {"In 5s": {"electrons_per_atom": 1.6, "centre_eV": -5.7, "lower_mark_eV": -7.7, "upper_mark_eV": -2.2}, "In 5p": {"electrons_per_atom": 3.4, "centre_eV": -2.17, "lower_mark_eV": -4.9, "upper_mark_eV": -0.5}}, "states_at_the_fermi_level_per_eV_per_atom": 0.31, "mean_states_per_eV_per_atom_in_ranges_from_the_fermi_level": {"−1.5 to 0 eV": 0.42, "−0.3 to 0 eV": 0.36, "0 to 0.3 eV": 0.29, "0 to 1.5 eV": 0.38}, "shares_at_the_fermi_level_percent": {"In 5p": 67, "Ca 3d": 7, "In 5s": 6, "the rest": 20}, "states_at_the_fermi_level_per_eV_per_atom_of_its_element": {"Ca 3d": 0.25, "In 5s": 0.054, "In 5p": 0.58}}, "ground_state": {"method": "r²SCAN", "program": "our DFT code", "energy_above_hull_meV_per_atom": 54, "magnetic_order": "none"}, "notes_on_the_results": {"notes": ["Within 1.5 eV of the Fermi level the density of states, per eV and atom and averaged over about 0.1 eV, is highest (0.54) at the upper end of that range. Within 1.5 eV of the Fermi level it is lowest (0.29) at +0.15 eV."]}, "run_times": {"this_property": ["Our DFT code, r²SCAN single point with density of states, 2 runs (11 atoms, 200 k-points, 1,215-point k-mesh for the density of states): 30 to 35 s each on 16 vCPUs (AMD EPYC).", "Of these, the runs added for the analysis of the shells (methods run: r²SCAN) used 9.3 vCPU-minutes.", "Of these, the runs added for the analysis of the Fermi level (methods run: r²SCAN) used 8.0 vCPU-minutes.", "A calculation may also rest on runs that weren't added for it."]}}